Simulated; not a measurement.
{"formula": "La4PdAu3", "space_group": "Pmm2", "property": "Bader charges", "method": {"name": "r²SCAN, with Bader's analysis of the density", "program": "our DFT code", "known_error": "In our tests on over 100 crystals, our DFT code's and VASP's mean charges of an element differed by 0.01 e in the median, and by about 0.3 e at most, in perchlorates, where our DFT code's match a calculation with all the electrons."}, "notes": ["Sites are numbered by element in the order of the structure's list, and are given only where an element's atoms differ by 0.05 e or more.", "A Bader charge is not an oxidation state: in a salt it's usually smaller, and in an alloy it also counts how the atoms share the space.", "Our own script averages the atoms' charges, and gives any maximum of the density on a bond between two like atoms of a non-metal or metalloid to those atoms.", "Electrons between the atoms, as in an electride, count as an atom's unless the density has a maximum there.", "The values leave out spin–orbit coupling."], "values": {"mean_charges_e": {"La": 1.46, "Pd": -1.38, "Au": -1.49}, "charges_of_unlike_sites_e": {"La1": 1.46, "La2": 1.5, "La3": 1.48, "La4": 1.42}, "mean_basin_volumes_Å3": {"La": 23.7, "Pd": 28.8, "Au": 31.4}}, "structure": {"cell": {"a": 3.987, "b": 4.766, "c": 11.456}, "sites": [["La", "1a", 0, 0, 0], ["La", "1b", 0, 0.5, 0.277], ["La", "1c", 0.5, 0, 0.5118], ["La", "1d", 0.5, 0.5, 0.7757], ["Pd", "1a", 0, 0, 0.7287], ["Au", "1b", 0, 0.5, 0.5563], ["Au", "1c", 0.5, 0, 0.2291], ["Au", "1d", 0.5, 0.5, 0.0528]], "relaxed_in": "r²SCAN", "starting_structure": "a calculated one from the Alexandria database"}, "ground_state": {"method": "r²SCAN", "program": "our DFT code", "energy_above_hull_meV_per_atom": 4, "magnetic_order": "none"}, "run_times": {"this_property": ["Our DFT code, r²SCAN single point with Bader charges (8 atoms, 432 k-points): 65 s on 4 vCPUs (AMD EPYC)."]}}